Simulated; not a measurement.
{"formula": "Zr4AgZn5", "space_group": "P4/mmm", "property": "electric field gradients and quadrupole couplings", "method": {"name": "r²SCAN", "program": "dft", "known_error": "In our tests on 74 crystals, 83 quadrupole couplings of various elements lay typically 10% from the measured ones, and within 25% four times in five, though small ones can be far off."}, "notes": ["The gradients are for atoms at rest. Vzz is the tensor's principal value of largest size. A coupling is the size of eQVzz/h, for the isotope's tabulated quadrupole moment Q (Stone, IAEA, INDC(NDS)-0833, 2021). A site's number counts its element's sites in the structure's order."], "caution": "Some of these results are doubtful; see the notes after them.", "values": {"sites": {"Zr1": {"Vzz_1e21_V_per_m2": 0.8, "asymmetry": 0.0, "isotope": "91Zr", "quadrupole_coupling_size_MHz": 3.39, "highest_NQR_line_MHz": 1.02}, "Zr2": {"Vzz_1e21_V_per_m2": 0.15, "asymmetry": 0.0, "isotope": "91Zr", "quadrupole_coupling_size_MHz": 0.654, "highest_NQR_line_MHz": 0.196}, "Ag": {"Vzz_1e21_V_per_m2": -5.48, "asymmetry": 0.0}, "Zn1": {"Vzz_1e21_V_per_m2": 0.45, "asymmetry": 0.0, "Vzz_axis": "along c", "isotope": "67Zn", "quadrupole_coupling_size_MHz": 1.33, "highest_NQR_line_MHz": 0.4}, "Zn2": {"Vzz_1e21_V_per_m2": 0.19, "asymmetry": 0.0, "Vzz_axis": "along c (towards a neighbouring Zn)", "isotope": "67Zn", "quadrupole_coupling_size_MHz": 0.556, "highest_NQR_line_MHz": 0.167}, "Zn3": {"Vzz_1e21_V_per_m2": 0.23, "asymmetry": 0.0, "Vzz_axis": "along c", "isotope": "67Zn", "quadrupole_coupling_size_MHz": 0.676, "highest_NQR_line_MHz": 0.203}}}, "structure": {"cell": {"a": 3.261, "c": 16.723}, "sites": [["Zr", "2g", 0, 0, 0.1923], ["Zr", "2g", 0, 0, 0.3986], ["Ag", "1a", 0, 0, 0], ["Zn", "1d", 0.5, 0.5, 0.5], ["Zn", "2h", 0.5, 0.5, 0.088], ["Zn", "2h", 0.5, 0.5, 0.297]], "relaxed_in": "r²SCAN", "starting_structure": "a calculated one from the Alexandria database"}, "ground_state": {"method": "r²SCAN", "program": "dft", "energy_above_hull_meV_per_atom": 64, "magnetic_order": "none"}, "notes_on_the_results": {"notes": ["At Zr1, Zr2 and Ag, a coarser mesh of k-points may change the gradient by up to a quarter, or by 0.04 × 10²¹ V/m² where it is small."]}, "run_times": {"this_property": ["r²SCAN single point with electric field gradients, 2 runs (10 atoms): 11 s (1,176 k-points) and 20 s (2,352 k-points) on 16 vCPUs (AMD EPYC)."]}}